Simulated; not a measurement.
{"formula": "KIrCl2F4", "space_group": "P4_2/mcm", "property": "magnetic ground state among collinear orders", "method": {"name": "r²SCAN", "program": "dft", "known_error": "On insulators without a U in our tests, it told rightly whether a magnet has a net moment or is an antiferromagnet in 124 of 135, missed measured ordered moments by 0.4 μB on average, and gave an order to 9 of 22 that really have none. Its competing phases and elements may have used any of our builds. Put on one zero, their energies agreed within 0.13 meV per atom in nine of ten, but about one magnetic run in fifty ended in another state."}, "notes": ["The moments are spins alone, and a site's is that within a sphere whose radius is about 0.4 of its atom's shortest bond. That holds only a third to three quarters of a 4d or 5d ion's spin.", "The values with spin–orbit coupling rest on a further run, with no atom moved and the spins started along c. All the others leave it out.", "The ground state's band edges weren't searched for again with spin–orbit coupling, so its gap with that may be too wide. The ground state's two gaps alone don't show whether spin–orbit coupling has inverted the bands.", "With spin–orbit coupling a gap in r²SCAN is usually too narrow, unless the bands are inverted, so it needn't be nearer the real one than the gap without.", "The magnetic orders were compared without spin–orbit coupling, which is strong on Ir, and can change which is lowest."], "caution": "Some of these results are doubtful; see the notes after them.", "structure": {"cell": {"a": 5.561, "c": 10.689}, "sites": [["K", "2b", 0, 0, 0.25], ["Ir", "2c", 0.5, 0.5, 0], ["Cl", "4i", 0.2105, 0.2105, 0], ["F", "8o", 0.3276, 0.3276, 0.3761]], "relaxed_in": "r²SCAN", "starting_structure": "a calculated one, made by putting other elements into a structure from the Materials Project or the Crystallography Open Database and relaxing it with the learned potential PET-OMat"}, "values": {"magnetic_order": "antiferromagnetic", "kind_of_order_is_decided_in_this_method": true, "net_moment_μB_per_formula_unit": 0.0, "site_moments_μB": {"Ir": [0.85, -0.85], "Cl": [0.07, -0.07], "F": [0.11, -0.11]}, "with_spin_orbit": {"sizes_of_spin_moments_μB": {"Ir": 0.64}}, "without_it_on_the_same_k_points": {"sizes_of_spin_moments_μB": {"Ir": 0.85}}, "list_of_orders": [{"order": "the ground state's order (spins opposed in all of the Ir–Ir pairs at 5.34 Å and all at 5.56 Å)", "energy_meV_per_magnetic_atom": -17.3}, {"order": "spins opposed in half of the Ir–Ir pairs at 5.34 Å and all at 5.56 Å", "energy_meV_per_magnetic_atom": -16.7}, {"order": "spins opposed in none of the Ir–Ir pairs at 5.34 Å and all at 5.56 Å", "energy_meV_per_magnetic_atom": -16.2}, {"order": "spins opposed in all of the Ir–Ir pairs at 5.34 Å and half at 5.56 Å", "energy_meV_per_magnetic_atom": -9.9}, {"order": "parallel spins", "energy_meV_per_magnetic_atom": 0}]}, "ground_state": {"method": "r²SCAN", "program": "dft", "energy_above_hull_meV_per_atom": 28}, "notes_on_the_results": {"notes": ["By their coarse meshes of k-points, the list's energies can be several meV off.", "Spins are opposed in all of the Ir–Ir pairs at 5.34 Å and in all at 5.56 Å. The spins form alternating (112) layers, 3.2 Å apart.", "This is the lowest state found from ten collinear starts. The list's distances and energies, per Ir, are from rougher runs with fewer k-points, on the structure relaxed from parallel spins. With the full k-points, and relaxed only where that promised a gain, this state lies 17.2 meV per Ir below parallel spins. Relaxing this order promised next to no gain, so its structure is the one to which the parallel start relaxed. The list leaves out further states, from −9.3 up.", "Without a U, the gap in r²SCAN of a compound with moments on an open d shell can be several times too narrow.", "By the formula's charges, its Ir has four 5d electrons, and in an octahedron spin–orbit coupling usually leaves such an ion with no moment (J = 0). So the real crystal may well have no moments on Ir, and no order of them. In our tests K₂OsBr₆ and Ba₂YIrO₆ kept their moments even with the coupling, though both are really non-magnetic (Warzanowski et al., doi:10.1103/PhysRevB.108.125120, 2023; and Hammerath et al., arXiv:1707.06027, 2017)."]}}